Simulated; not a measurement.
{"formula": "BaSr2Ga2Ge2", "space_group": "Immm", "property": "Bader charges", "method": {"name": "r²SCAN, with Bader's analysis of the density", "program": "our DFT code", "known_error": "In our tests on over 100 crystals, our DFT code's and VASP's mean charges of an element differed by 0.01 e in the median, and by about 0.3 e at most, in perchlorates, where our DFT code's match a calculation with all the electrons."}, "notes": ["A Bader charge is not an oxidation state: in a salt it's usually smaller, and in an alloy it also counts how the atoms share the space.", "Our own script averages the atoms' charges, and gives any maximum of the density on a bond between two like atoms of a non-metal or metalloid to those atoms.", "Electrons between the atoms, as in an electride, count as an atom's unless the density has a maximum there."], "values": {"mean_charges_e": {"Ba": 1.17, "Sr": 1.34, "Ga": -0.47, "Ge": -1.45}, "mean_basin_volumes_Å3": {"Ba": 28.2, "Sr": 22.4, "Ga": 25.1, "Ge": 39.1}}, "structure": {"cell": {"a": 4.263, "b": 4.955, "c": 19.05}, "sites": [["Ba", "2a", 0, 0, 0], ["Sr", "4j", 0.5, 0, 0.1833], ["Ga", "4i", 0, 0, 0.4344], ["Ge", "4j", 0.5, 0, 0.3589]], "relaxed_in": "r²SCAN", "starting_structure": "a calculated one, made by putting other elements into a structure from the Materials Project or the Crystallography Open Database and relaxing it with the learned potential PET-OMat"}, "ground_state": {"method": "r²SCAN", "program": "our DFT code", "energy_above_hull_meV_per_atom": 3, "magnetic_order": "none"}, "run_times": {"this_property": ["Our DFT code, r²SCAN single point with Bader charges (7 atoms, 480 k-points): 30 s on 4 vCPUs (AMD EPYC)."]}}